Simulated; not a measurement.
{"formula": "C10H10S8", "space_group": "P-1", "property": "electric field gradients and quadrupole couplings", "method": {"name": "r²SCAN+rVV10", "program": "dft", "known_error": "In our tests on 74 crystals, 83 quadrupole couplings of various elements lay typically 10% from the measured ones, and within 25% four times in five, though small ones can be far off."}, "notes": ["The gradients are for atoms at rest. Vzz is the tensor's principal value of largest size. A coupling is the size of eQVzz/h, for the isotope's tabulated quadrupole moment Q (Stone, IAEA, INDC(NDS)-0833, 2021). A site's number counts its element's sites in the structure's order.", "Our tests had no ²H. Where water or a CH₃, NH₃ or NH₄ group turns, a measured coupling is an average, and can be far smaller."], "caution": "Some of these results are doubtful; see the notes after them.", "structure": {"cell": {"a": 7.623, "b": 8.104, "c": 12.983, "alpha": 106.35, "beta": 98.98, "gamma": 98.73}, "sites": [["C", "2i", 0.0489, 0.3157, 0.3114], ["C", "2i", 0.0582, 0.0687, 0.9016], ["C", "2i", 0.0971, 0.7609, 0.6592], ["C", "2i", 0.1124, 0.296, 0.5381], ["C", "2i", 0.2285, 0.6696, 0.8233], ["C", "2i", 0.2816, 0.2811, 0.4923], ["C", "2i", 0.3319, 0.6843, 0.9216], ["C", "2i", 0.3438, 0.8366, 0.3177], ["C", "2i", 0.4026, 0.2386, 0.9104], ["C", "2i", 0.448, 0.6991, 0.1227], ["H", "2i", 0.0782, 0.9814, 0.1495], ["H", "2i", 0.0503, 0.1601, 0.9796], ["H", "2i", 0.0861, 0.4285, 0.5561], ["H", "2i", 0.1167, 0.9589, 0.913], ["H", "2i", 0.1277, 0.2601, 0.6135], ["H", "2i", 0.2026, 0.8118, 0.2751], ["H", "2i", 0.3088, 0.1494, 0.4801], ["H", "2i", 0.3461, 0.8269, 0.4], ["H", "2i", 0.3973, 0.377, 0.5495], ["H", "2i", 0.4161, 0.9657, 0.3215], ["S", "2i", 0.0046, 0.425, 0.2132], ["S", "2i", 0.0875, 0.856, 0.5545], ["S", "2i", 0.1868, 0.1811, 0.8271], ["S", "2i", 0.2445, 0.6174, 0.0234], ["S", "2i", 0.2774, 0.3304, 0.3625], ["S", "2i", 0.3114, 0.7385, 0.7203], ["S", "2i", 0.4321, 0.2378, 0.0467], ["S", "2i", 0.4559, 0.6673, 0.25]], "relaxed_in": "r²SCAN+rVV10", "starting_structure": "a measured one from the Crystallography Open Database"}, "values": {"sites": {"C1": {"Vzz_1e21_V_per_m2": 1.7, "asymmetry": 0.16}, "C2": {"Vzz_1e21_V_per_m2": 2.74, "asymmetry": 0.12}, "C3": {"Vzz_1e21_V_per_m2": 1.82, "asymmetry": 0.37}, "C4": {"Vzz_1e21_V_per_m2": 2.57, "asymmetry": 0.56}, "C5": {"Vzz_1e21_V_per_m2": 2.58, "asymmetry": 0.55}, "C6": {"Vzz_1e21_V_per_m2": 2.83, "asymmetry": 0.36}, "C7": {"Vzz_1e21_V_per_m2": 2.14, "asymmetry": 0.22}, "C8": {"Vzz_1e21_V_per_m2": 2.62, "asymmetry": 0.07}, "C9": {"Vzz_1e21_V_per_m2": -1.57, "asymmetry": 0.87}, "C10": {"Vzz_1e21_V_per_m2": 2.08, "asymmetry": 0.59}, "H1": {"Vzz_1e21_V_per_m2": 2.78, "asymmetry": 0.05, "isotope": "2H", "quadrupole_coupling_size_MHz": 0.192, "highest_NQR_line_MHz": 0.147}, "H2": {"Vzz_1e21_V_per_m2": 2.75, "asymmetry": 0.03, "isotope": "2H", "quadrupole_coupling_size_MHz": 0.19, "highest_NQR_line_MHz": 0.144}, "H3": {"Vzz_1e21_V_per_m2": 2.75, "asymmetry": 0.02, "isotope": "2H", "quadrupole_coupling_size_MHz": 0.19, "highest_NQR_line_MHz": 0.144}, "H4": {"Vzz_1e21_V_per_m2": 2.76, "asymmetry": 0.03, "isotope": "2H", "quadrupole_coupling_size_MHz": 0.191, "highest_NQR_line_MHz": 0.145}, "H5": {"Vzz_1e21_V_per_m2": 2.7, "asymmetry": 0.03, "isotope": "2H", "quadrupole_coupling_size_MHz": 0.186, "highest_NQR_line_MHz": 0.141}, "H6": {"Vzz_1e21_V_per_m2": 2.79, "asymmetry": 0.03, "isotope": "2H", "quadrupole_coupling_size_MHz": 0.193, "highest_NQR_line_MHz": 0.146}, "H7": {"Vzz_1e21_V_per_m2": 2.75, "asymmetry": 0.03, "isotope": "2H", "quadrupole_coupling_size_MHz": 0.19, "highest_NQR_line_MHz": 0.144}, "H8": {"Vzz_1e21_V_per_m2": 2.76, "asymmetry": 0.04, "isotope": "2H", "quadrupole_coupling_size_MHz": 0.191, "highest_NQR_line_MHz": 0.145}, "H9": {"Vzz_1e21_V_per_m2": 2.67, "asymmetry": 0.03, "isotope": "2H", "quadrupole_coupling_size_MHz": 0.184, "highest_NQR_line_MHz": 0.14}, "H10": {"Vzz_1e21_V_per_m2": 2.78, "asymmetry": 0.03, "isotope": "2H", "quadrupole_coupling_size_MHz": 0.192, "highest_NQR_line_MHz": 0.146}, "S1": {"Vzz_1e21_V_per_m2": -23.2, "asymmetry": 0.8, "Vzz_axis": "at 89° to its shortest bond (to C)", "isotope": "33S", "quadrupole_coupling_size_MHz": 38.9, "highest_NQR_line_MHz": 21.4}, "S2": {"Vzz_1e21_V_per_m2": -24.8, "asymmetry": 0.69, "Vzz_axis": "at 90° to its shortest bond (to C)", "isotope": "33S", "quadrupole_coupling_size_MHz": 41.7, "highest_NQR_line_MHz": 22.4}, "S3": {"Vzz_1e21_V_per_m2": -24.9, "asymmetry": 0.72, "Vzz_axis": "at 89° to its shortest bond (to C)", "isotope": "33S", "quadrupole_coupling_size_MHz": 41.8, "highest_NQR_line_MHz": 22.6}, "S4": {"Vzz_1e21_V_per_m2": -21.9, "asymmetry": 0.88, "Vzz_axis": "at 89° to its shortest bond (to C)", "isotope": "33S", "quadrupole_coupling_size_MHz": 36.8, "highest_NQR_line_MHz": 20.7}, "S5": {"Vzz_1e21_V_per_m2": -23.6, "asymmetry": 0.8, "Vzz_axis": "at 90° to its shortest bond (to C)", "isotope": "33S", "quadrupole_coupling_size_MHz": 39.6, "highest_NQR_line_MHz": 21.8}, "S6": {"Vzz_1e21_V_per_m2": -23.0, "asymmetry": 0.79, "Vzz_axis": "at 89° to its shortest bond (to C)", "isotope": "33S", "quadrupole_coupling_size_MHz": 38.5, "highest_NQR_line_MHz": 21.2}, "S7": {"Vzz_1e21_V_per_m2": -21.4, "asymmetry": 0.91, "Vzz_axis": "at 88° to its shortest bond (to C)", "isotope": "33S", "quadrupole_coupling_size_MHz": 36.0, "highest_NQR_line_MHz": 20.3}, "S8": {"Vzz_1e21_V_per_m2": -26.4, "asymmetry": 0.64, "Vzz_axis": "at 89° to its shortest bond (to C)", "isotope": "33S", "quadrupole_coupling_size_MHz": 44.4, "highest_NQR_line_MHz": 23.6}}}, "ground_state": {"method": "r²SCAN+rVV10", "program": "dft", "energy_above_hull_meV_per_atom": 207, "magnetic_order": "none"}, "notes_on_the_results": {"notes": ["By Löwdin's projections, S2's p orbital along the axis of Vzz holds 1.84 electrons, and the two across it 1.13 each on average; S3's p orbital along the axis of Vzz holds 1.81 electrons, and the two across it 1.13 each on average; S8's p orbital along the axis of Vzz holds 1.86 electrons, and the two across it 1.13 each on average. These counts move charge from anions to cations, so they compare only between sites with like neighbours, and to about 0.03 electron. In our tests such counts followed large changes of a gradient, but not always those of about 10%.", "Where the asymmetry is near 1, Vzz's sign and axis say little.", "The remaining notes are on the crystal's structure and ground state.", "Its volume ends 6% smaller than in the measured structure from which it began. The calculation leaves out thermal and zero-point expansion.", "In our tests on crystals of molecules, so narrow a gap in r²SCAN+rVV10 was typically 25 to 40% narrower than HSE06's, which may itself be too narrow."]}, "run_times": {"this_property": ["r²SCAN+rVV10 single point with electric field gradients (56 atoms, 72 k-points): 28 s on 16 vCPUs (AMD EPYC).", "r²SCAN+rVV10 single point (56 atoms, 72 k-points): 66 s on 16 vCPUs (Intel Xeon).", "Together these used 25 vCPU-minutes."]}}